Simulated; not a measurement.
{"formula": "C12H12O2S", "space_group": "P1", "property": "band gap", "method": {"name": "HSE06, without phonons or spin–orbit coupling, but for the values that name the coupling", "program": "dft", "known_error": ""}, "notes": ["HSE06's band edges were sought on its k-mesh, at points where the ground state's bands lie at or near their edges, and where its own levels pointed to a narrower gap. So a place that symmetry doesn't fix is usually taken from those bands, and is only rough.", "Coordinates of k are in the reciprocal axes of the conventional cell."], "values": {"band_gap_eV": 3.3, "gap_type": "indirect", "valence_top_at": "zone-boundary point k = (0, 0.5, 0)", "conduction_bottom_at": "zone-boundary point k = (0, 0, 0.5)", "least_direct_gap_eV": 3.4, "least_direct_gap_at": "near k = (−0.09, 0.11, 0.49)", "band_gap_with_spin_orbit_eV": 3.3}, "structure": {"cell": {"a": 6.606, "b": 7.432, "c": 11.516, "alpha": 73.72, "beta": 79.9, "gamma": 74.74}, "sites": [["C", "1a", 0, 0, 0], ["C", "1a", -0.0188, 0.7183, 0.5223], ["C", "1a", 0.0613, 0.836, 0.4022], ["C", "1a", 0.1232, 0.6146, -0.0114], ["C", "1a", 0.1186, 0.6167, 0.6176], ["C", "1a", 0.2175, 0.7159, 0.326], ["C", "1a", 0.2346, 0.5192, 0.3479], ["C", "1a", 0.3325, 0.033, 0.7088], ["C", "1a", 0.3506, 0.8033, 0.2298], ["C", "1a", 0.3874, 0.4076, 0.2817], ["C", "1a", 0.4351, 0.0916, 0.1022], ["C", "1a", 0.4548, 0.1533, 0.6127], ["C", "1a", 0.5064, 0.6922, 0.1639], ["C", "1a", 0.5254, 0.494, 0.1915], ["C", "1a", 0.6591, 0.1288, 0.6249], ["C", "1a", 0.652, 0.8203, 0.4352], ["C", "1a", 0.7423, 0.2581, 0.8296], ["C", "1a", 0.7409, 0.9851, 0.7364], ["C", "1a", 0.7777, 0.709, 0.5371], ["C", "1a", 0.8105, 0.324, 0.9148], ["C", "1a", 0.8044, 0.0655, 0.8269], ["C", "1a", 0.7984, 0.2296, 0.5321], ["C", "1a", 0.9389, 0.1944, 0.9993], ["C", "1a", 0.9335, 0.9363, 0.9138], ["H", "1a", 0.0458, 0.5927, 0.0822], ["H", "1a", 0.0416, 0.5315, 0.7007], ["H", "1a", 0.0958, 0.9004, 0.0682], ["H", "1a", 0.1318, 0.9453, 0.4156], ["H", "1a", 0.1597, 0.4818, 0.9592], ["H", "1a", 0.1277, 0.4503, 0.4185], ["H", "1a", 0.2684, 0.6613, 0.9844], ["H", "1a", 0.2124, 0.121, 0.7612], ["H", "1a", 0.2491, 0.9577, 0.6707], ["H", "1a", 0.3769, 0.2447, 0.0954], ["H", "1a", 0.3984, 0.2541, 0.3017], ["H", "1a", 0.3796, 0.2549, 0.5362], ["H", "1a", 0.4112, 0.0567, 0.0202], ["H", "1a", 0.5054, 0.9121, 0.466], ["H", "1a", 0.6029, 0.0509, 0.1139], ["H", "1a", 0.6109, 0.7589, 0.0909], ["H", "1a", 0.6473, 0.4078, 0.1408], ["H", "1a", 0.6058, 0.7242, 0.3929], ["H", "1a", 0.6386, 0.3579, 0.7646], ["H", "1a", 0.7036, 0.6262, 0.6189], ["H", "1a", 0.7211, 0.3354, 0.4549], ["H", "1a", 0.7619, 0.4753, 0.9147], ["H", "1a", 0.8761, 0.8776, 0.7105], ["H", "1a", 0.9898, 0.2413, 0.0682], ["O", "1a", 0.3032, 0.6229, 0.6109], ["O", "1a", 0.3157, 0.9979, 0.2069], ["O", "1a", 0.9856, 0.7502, 0.9059], ["O", "1a", 0.988, 0.2011, 0.5371], ["S", "1a", 0.5253, 0.8585, 0.8038], ["S", "1a", 0.8185, 0.968, 0.3289]], "relaxed_in": "r²SCAN+rVV10", "starting_structure": "a measured one from the Crystallography Open Database"}, "ground_state": {"method": "r²SCAN+rVV10", "program": "dft", "energy_above_hull_meV_per_atom": 217, "band_gap_eV": 2.38, "magnetic_order": "none"}, "notes_on_the_results": {"notes": ["Spin–orbit coupling doesn't change the gap in r²SCAN on this structure, and so is taken not to change HSE06's.", "The remaining notes are on the crystal's structure and ground state.", "Its volume ends 9% smaller than in the measured structure from which it began. The calculation leaves out thermal and zero-point expansion."]}, "run_times": {"this_property": ["HSE06 single point with band energies (54 atoms, 18 k-points, bands at 8 k-points): 49 s on 32 vCPUs (Intel Xeon).", "r²SCAN single point, 2 runs (54 atoms): 9 s (18 k-points) and 23 s (90 k-points) on 16 vCPUs (AMD EPYC).", "r²SCAN single point with band energies, 2 runs (54 atoms, 18 k-points): 38 s (bands at 59 k-points) and 75 s (bands at 105 k-points) on 16 vCPUs (Intel Xeon).", "r²SCAN+SOC single point with band energies (54 atoms, 18 k-points, with a search for the band edges over many further k-points): 3.8 min on 16 vCPUs (Intel Xeon).", "Together these used 2.1 vCPU-hours.", "Of these, the runs added for a study of the band edges with spin–orbit coupling (methods run: r²SCAN, r²SCAN+SOC) used 99 vCPU-minutes.", "A calculation may also rest on runs that weren't added for it."]}}